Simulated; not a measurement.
{"formula": "TlAlOS", "space_group": "Pca2_1", "property": "relaxed structure and formation energy", "method": {"name": "r²SCAN+rVV10", "program": "our DFT code", "known_error": "On layered crystals in our tests, it missed measured formation enthalpies by 0.08 eV per atom and volumes by 1.9% on average. Its competing phases and elements may have used any of our builds. Put on one zero, their energies agreed within 0.13 meV per atom in nine of ten, but about one magnetic run in fifty ended in another state."}, "notes": ["The values with spin–orbit coupling rest on a further run, with no atom moved. All the others leave it out. In our tests on six compounds, our DFT code and VASP differed by 0.01 eV per atom on average in the coupling's effect on the formation energy.", "The hull is built from a list of measured and predicted phases of these elements, in the same method. Most of those were relaxed by a learned potential and then loosely by DFT, which in a few left the potential's cell as it was.", "Without spin–orbit coupling, which lowers free atoms of Tl, Pb, Bi and Po, the cohesive energy is too high.", "Our list of phases has no other structure of this formula, so none was compared.", "The gap in r²SCAN+rVV10 is typically 20 to 30% too narrow, by our tests.", "With spin–orbit coupling a gap in r²SCAN+rVV10 is usually too narrow, so it needn't be nearer the real one than the gap without."], "values": {"formation_energy_eV_per_atom": -1.79, "energy_above_hull_meV_per_atom": 66, "cohesive_energy_eV_per_atom": 4.8, "band_gap_eV": 1.7, "gap_is_direct": false, "least_direct_gap_eV": 1.78, "density_g_per_cm3": 5.83, "volume_Å3_per_atom": 19.88, "magnetic_order": "none", "formation_energy_with_spin_orbit_eV_per_atom": -1.76, "band_gap_with_spin_orbit_eV": 1.51, "least_direct_gap_with_spin_orbit_eV": 1.59, "dimensions_of_bonding": 2, "is_polar": true, "nearest_neighbours_Å": {"Al–O": 1.81, "Al–S": 2.16, "Tl–S": 2.88}, "neighbours": {"Tl": "4 S at 2.88 to 3.13 Å [TlS₄, all to one side, with angles of 77, 78, 122 and 126°]", "Al": "3 O at 1.81 Å and 1 S at 2.16 Å [AlO₃S tetrahedron, angles 102 to 116°]", "O": "3 Al at 1.81 Å", "S": "1 Al at 2.16 Å and 4 Tl at 2.88 to 3.13 Å"}, "shortest_distances_of_other_pairs_Å": {"Al–Al": 3.1, "Tl–Tl": 3.7}, "lowest_mixture_of_other_formulas": [{"formula": "Al2O3", "space_group": "R-3c", "share_of_atoms": 0.417, "formation_energy_eV_per_atom": -3.369, "structure_is_from": "the Materials Project"}, {"formula": "TlAlS2", "space_group": "C2/c", "share_of_atoms": 0.333, "formation_energy_eV_per_atom": -1.045, "structure_is_from": "the Materials Project"}, {"formula": "Tl2S", "space_group": "P3", "share_of_atoms": 0.25, "formation_energy_eV_per_atom": -0.418, "structure_is_from": "the Materials Project"}], "energy_above_that_mixture_meV_per_atom": 66}, "structure": {"cell": {"a": 5.515, "b": 11.347, "c": 5.084}, "sites": [["Tl", "4a", 0.0059, 0.1242, 0], ["Al", "4a", 0.0899, 0.4313, 0.4292], ["O", "4a", 0.1308, 0.4751, 0.09], ["S", "4a", 0.0008, 0.2479, 0.4949]], "relaxed_in": "r²SCAN+rVV10", "before_relaxation": {"source": "a calculated one from the Open Quantum Materials Database", "space_group": "P2_1", "cell": {"a": 5.503, "b": 5.111, "c": 11.582, "beta": 95.97}, "sites": [["Tl", "2a", 0.0083, 0, 0.3755], ["Tl", "2a", 0.4746, 0.0021, 0.6293], ["Al", "2a", 0.0755, 0.0727, 0.9312], ["Al", "2a", 0.3975, 0.5729, 0.9303], ["O", "2a", 0.1253, 0.4128, 0.9749], ["O", "2a", 0.3648, 0.9107, 0.9746], ["S", "2a", 0.0229, 0.5064, 0.253], ["S", "2a", 0.4789, 0.5079, 0.7529]]}}, "notes_on_the_results": {"notes": ["DFT reaches this structure both by itself and after a learned potential has taken the relaxation's first steps. No distortion of lower symmetry was looked for, except any that an order of spins or orbitals brings, so the crystal may be unstable against one.", "The crystal's relaxation began in space group P2_1 with 16 atoms in the primitive cell, and ended within 0.03 Å of the higher symmetry of space group Pca2_1.", "Through its 4 S, Tl shares edges with 4 Tl, and corners with 4 Tl (Tl–S–Tl 122 to 126°) and 4 Al. Through its 3 O and 1 S, Al shares corners with 4 Tl and 6 Al (Al–O–Al 117 to 122°).", "The strongest bonds, judged by their lengths, form layers, and the shortest contact between those is Tl–Tl at 3.80 Å.", "The formation energy is relative to hcp Tl, fcc Al, O₂ molecules and orthorhombic S₈.", "No moments survive from a start with parallel spins.", "The band gap is indirect, from a point near k = (0, 0.44, 0.33) to a point near k = (0.25, 0.5, 0). The least direct gap lies at a point near k = (0.27, 0.48, 0). Here k is in the reciprocal axes of the conventional cell."]}, "run_times": {"relaxation_and_ground_state": ["The learned potential PET-MAD, first guess at the structure, which DFT may not use (16 atoms): 12 s on 4 vCPUs (Intel Xeon).", "Our DFT code, r²SCAN+rVV10 single point, 3 runs (16 atoms): from 17 s (18 k-points) to 36 s (32 k-points, spin-polarised) on 4 vCPUs (Intel Xeon), summing to 86 s.", "Our DFT code, r²SCAN+rVV10 relaxation, 5 runs (16 atoms): from 6 s (32 k-points, 2 steps) to 15 s (128 k-points, 2 steps) on 16 vCPUs (Intel Xeon), summing to 58 s.", "Our DFT code, r²SCAN+rVV10 single point with band energies, 3 runs (16 atoms, 32 k-points): from 9 s (bands at 27 k-points) to 17 s (bands at 90 k-points) on 16 vCPUs (Intel Xeon), summing to 40 s.", "Our DFT code, r²SCAN+rVV10+SOC single point with band energies, 2 runs (16 atoms, 18 k-points): 20 s (bands at 14 k-points) and 27 s (with a search for the band edges over many further k-points) on 16 vCPUs (Intel Xeon).", "Together these used 45 vCPU-minutes."]}}